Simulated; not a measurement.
{"formula": "NiScInTe3", "space_group": "Cmcm", "property": "relaxed structure and formation energy", "method": {"name": "r²SCAN+rVV10", "program": "dft"}, "notes": ["A learned potential took the relaxation's first steps, and DFT finished it. No distortion of lower symmetry was looked for, except any that an order of spins or orbitals brings, so the crystal may be unstable against one.", "The values with spin–orbit coupling rest on a further run, with no atom moved and the spins started along c. All the others leave it out.", "The hull is built from a list of measured and predicted phases of these elements, in the same method. Most of those were relaxed by a learned potential and then loosely by DFT, which in a few left the potential's cell as it was.", "In our tests the cohesive energies of 22 transition metals missed by 0.4 eV per atom on average, and a compound carries its elements' errors in proportion.", "The states at the Fermi level are averaged over about 0.1 eV.", "A label such as Te1 counts that element's sites, in the structure's order.", "Our list of phases has no other structure of this formula, so none was compared."], "caution": "Some of these results are doubtful; see the notes after them.", "structure": {"cell": {"a": 3.971, "b": 14.691, "c": 10.608}, "sites": [["Ni", "4c", 0, 0.4748, 0.25], ["Sc", "4a", 0, 0, 0], ["In", "4c", 0, 0.7565, 0.25], ["Te", "4c", 0, 0.0805, 0.25], ["Te", "8f", 0, 0.3637, 0.0667]], "relaxed_in": "r²SCAN+rVV10", "before_relaxation": {"source": "a calculated one from the Open Quantum Materials Database", "space_group": "Cmcm", "cell": {"a": 3.97, "b": 15.1, "c": 10.536}, "sites": [["Ni", "4c", 0, 0.4742, 0.25], ["Sc", "4a", 0, 0, 0], ["In", "4c", 0, 0.7552, 0.25], ["Te", "4c", 0, 0.08, 0.25], ["Te", "8f", 0, 0.3646, 0.0654]]}}, "values": {"formation_energy_eV_per_atom": -0.668, "energy_above_hull_meV_per_atom": 114, "cohesive_energy_eV_per_atom": 3.88, "band_gap_eV": 0.0, "states_at_fermi_level_per_eV_per_atom": 0.45, "unenhanced_sommerfeld_coefficient_mJ_per_K2_per_mol_of_atoms": 1.07, "density_g_per_cm3": 6.45, "volume_Å3_per_atom": 25.78, "magnetic_order": "antiferromagnetic", "kind_of_order_is_decided_in_this_method": true, "net_moment_μB_per_formula_unit": 0.0, "formation_energy_with_spin_orbit_eV_per_atom": -0.662, "band_gap_with_spin_orbit_eV": 0.0, "states_at_fermi_level_with_spin_orbit_per_eV_per_atom": 0.47, "dimensions_of_bonding": 3, "is_polar": false, "nearest_neighbours_Å": {"Ni–Te": 2.52, "Sc–Te": 2.9, "In–Te": 3.19}, "neighbours": {"Ni": "4 Te (2 at 2.52 and 2 at 2.54 Å) and 4 Sc at 3.33 Å [NiTe₄ tetrahedron, angles 100 to 113°]", "Sc": "6 Te (2 at 2.90 and 4 at 2.91 Å) and 4 Ni at 3.33 Å [ScTe₆ octahedron, angles 86 to 94°]", "In": "8 Te (4 at 3.19, 2 at 3.26 and 2 at 3.80 Å) and 2 Ni at 3.77 Å", "Te1": "2 Ni at 2.52 Å (104° apart), 2 Sc at 2.90 Å and 2 In at 3.26 Å", "Te2": "1 Ni at 2.54 Å, 2 Sc at 2.91 Å and 3 In (2 at 3.19 and 1 at 3.80 Å)"}, "shortest_distances_of_other_pairs_Å": {"Ni–Ni": 3.97, "Sc–Sc": 3.97, "In–In": 3.97}, "lowest_mixture_of_other_formulas": [{"formula": "Sc2Te3", "space_group": "Fddd", "share_of_atoms": 0.417, "formation_energy_eV_per_atom": -1.442, "structure_is_from": "the Materials Project"}, {"formula": "InTe", "space_group": "R3m", "share_of_atoms": 0.333, "formation_energy_eV_per_atom": -0.439, "structure_is_by_analogy": true}, {"formula": "Ni3Te2", "space_group": "R32", "share_of_atoms": 0.208, "formation_energy_eV_per_atom": -0.168, "structure_is_by_analogy": true}, {"formula": "Ni", "share_of_atoms": 0.042}], "energy_above_that_mixture_meV_per_atom": 114}, "notes_on_the_results": {"notes": ["Through its 4 Te, Ni shares edges with 4 Sc and 3 In, and corners with 2 Ni (Ni–Te–Ni 104°) and 4 In. Through its 6 Te, Sc shares edges with 4 Ni, 2 Sc and 6 In, and corners with 2 Sc (Sc–Te–Sc 132°) and 4 In. Through its 8 Te, In shares faces with 2 In, edges with 3 Ni, 6 Sc and 4 In, and corners with 4 Ni and 4 Sc.", "The formation energy is relative to ferromagnetic fcc Ni, hcp Sc (ferromagnetic in r²SCAN+rVV10, unlike the real metal; the moments lower that metal by about 40 meV per Sc atom), fcc In and trigonal Te.", "The Ni₃Te₂ in the mixture lies 9 meV per atom below a measured form, which is in space group P2_1/m (COD 1533591).", "DFT often gives a metal weak moments that the real one lacks, so this one's may not be real.", "In its magnetic order, a distortion strains the crystal by up to 0.4% and shifts atoms by up to 0.10 Å, which is averaged out in the structure that is given. Before that averaging, Ni has 4 Te (3 at 2.52 and 1 at 2.56 Å)."], "on_the_method": {"known_error": "On compounds with a large volume per atom in our tests, it missed measured formation enthalpies by 0.06 eV per atom and volumes by 1.7% on average. Its competing phases and elements may have used any of our builds. Put on one zero, their energies agreed within 0.13 meV per atom in nine of ten, but about one magnetic run in fifty ended in another state."}}, "run_times": {"relaxation_and_ground_state": ["The learned potential PET-OMat, first guess at the structure, which DFT may not use (12 atoms): 9 s on 4 vCPUs (Intel Xeon).", "r²SCAN+rVV10 single point, 2 runs (12 atoms): 15 s (120 k-points, light settings) and 26 s (48 k-points, spin-polarised) on 4 vCPUs.", "r²SCAN+rVV10 single point, 11 runs (spin-polarised, light settings): from 10 s (12 atoms, 120 k-points) to 48 s (24 atoms, 90 k-points) on 16 vCPUs, summing to 3.8 min.", "r²SCAN+rVV10 relaxation, 5 runs (spin-polarised): from 27 s (12 atoms, 320 k-points, 4 steps) to 97 s (24 atoms, 80 k-points, 7 steps) on 16 vCPUs (AMD EPYC), summing to 5.1 min.", "r²SCAN+rVV10 single point, 3 runs (spin-polarised, light settings): from 1.7 min (12 atoms, 120 k-points) to 1.9 min (24 atoms, 60 k-points) on 16 vCPUs (AMD EPYC), summing to 5.2 min.", "r²SCAN+rVV10 single point with band energies (24 atoms, 160 k-points, bands at 130 k-points, spin-polarised): 2.5 min on 16 vCPUs (AMD EPYC).", "r²SCAN+rVV10 single point with density of states (24 atoms, 40 k-points, 320-point k-mesh for the density of states, spin-polarised): 62 s on 16 vCPUs (AMD EPYC).", "r²SCAN+rVV10+SOC single point with density of states (24 atoms, 40 k-points, 320-point k-mesh for the density of states): 3.1 min on 16 vCPUs (AMD EPYC).", "Together these used 5.6 vCPU-hours."]}}